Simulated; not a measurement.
{"material": "amorphous SiO₂/largely crystalline HfO₂ with an oxide layer of 75% Lu and 25% Be", "family": "dipole layers between amorphous silica and largely crystalline hafnia", "design": {"dopant": "Lu", "codopant": "Be", "share": 25}, "added_cations_1e14_per_cm2": {"Be": 1.81, "Lu": 5.44}, "method": "Learned potentials made this structure. NEP89 quenched the two films, and PET-MAD relaxed them, and then, with every mass set to 25 u, melted the middle of the stack at 5000 K, held it at 3200 K for 4.5 ps, cooled it to 1400 K in 9 ps and then to 100 K, and relaxed it. r²SCAN at 500 eV (PAW, Γ point, dipole correction) then relaxed it for up to 12 steps, towards 0.12 eV/Å. Atoms tagged 0 stayed where the potentials put them, and those tagged 2 moved as one body. The undoped stacks' and crystalline oxides' values were calculated beforehand in the DFT code, with the same PAW files. A threshold shift is the vacuum step of a blank, which is the same stack with a layer of HfO₂, less this stack's.", "check_against_measurements": "This method missed its check: for six elements, differences between mean shifts were 0.32 V off, where 0.25 was allowed and predicting no change gives 0.44. That supports a large change's direction, and not its size. The other quantities are unchecked. No measured shift was compared for Be. No measured shift was compared for Lu.", "limits": "There is no silicon channel, gate metal or fixed charge, and the layer was put at the interface by hand. The potentials have no explicit long-range electrostatics. PET-MAD's energies favour large dipoles more than r²SCAN's do, so it probably exaggerates differences between layers. The slab's free faces can set its gap. The melt's height is fixed by an assumed volume for each oxide, which the added thickness mostly repeats.", "note": "This is one small glass. Its step scatters from glass to glass by 0.6 to 1.2 V, depending on the layer, so only the mean of many is a prediction. A state's shares are as the DFT code divides it among the atoms, and another division would give other shares.", "zero_of_the_shifts": "The blank only adds HfO₂ to HfO₂, which should shift nothing, yet its vacuum step lies 0.26 ± 0.05 V from that of the stack with no layer, for an unknown cause. So the zero of these shifts is unsure by about that much, and those from the blank were mostly more negative than the measured ones. This layer's mean shift is negative from the blank and positive from the stack with no layer, so the calculation doesn't show which way it moves a threshold.", "threshold_shift_of_all_cells_V": {"mean": -0.246, "standard_error": 0.077, "cells": 128, "mean_from_the_stack_with_no_layer": 0.019}, "r2SCAN": {"vacuum_step_hafnia_less_silica_eV": -1.444, "slab_gap_eV": 4.346, "highest_filled_state_shares": {"O": 0.96, "Si": 0.0, "Hf": 0.04, "Lu": 0.0, "Be": 0.0}, "lowest_empty_state_shares": {"O": 0.4, "Si": 0.0, "Hf": 0.59, "Lu": 0.0, "Be": 0.0}, "threshold_shift_V": 0.027, "largest_force_left_eV_per_angstrom": 0.074, "dopants": {"Be": {"effective_coordination_number": 3.17, "oxygen_bond_angstrom": 1.579, "share_of_its_oxygens_on_Si": 0.5, "share_of_its_oxygens_on_Hf": 0.67}, "Lu": {"effective_coordination_number": 5.48, "oxygen_bond_angstrom": 2.228, "share_of_its_oxygens_on_Si": 0.59, "share_of_its_oxygens_on_Hf": 0.63}}, "Si_O_Si_bridges": 36, "oxygens_on_one_Si": 24, "O_O_bonds": 0}, "structure_from_the_learned_potentials": {"cell_angstrom": [10.5, 10.5, 29.0], "elements": "O O O O O O Si O O O O O Si Si O O Si O O Si O O Si Si O O O Si O Si Si O O O O O Si O O O Si O O Si Si Si O Si Si Si Si Si O O Si Si O O O O O Si O O Si O O O O O O O Hf O Hf Hf O Hf Hf Hf O Hf O O O O O O O Hf Hf O Hf Hf O O O O Hf O O O Hf O O O O Hf O O O O O Hf O O O Hf Hf Hf O Hf O O O Hf Hf O O O O O O O O O O Hf Hf O O O Hf O O O O O Lu Lu Lu Be Lu O O Lu O Lu Be O O O O", "tags": "1101110100001111010000111111010101100110101000101111100111111001100000012111212122221221212121112122112121121112211121111222212211221222212111221111111111111111111", "positions_angstrom": [[6.7, 2.35, 12.036], [2.08, 9.237, 18.688], [5.738, 10.232, 6.392], [5.419, 5.768, 13.289], [2.731, 5.761, 12.945], [5.078, 1.688, 10.171], [6.43, 6.566, 7.62], [9.771, 3.379, 12.14], [1.25, 0.537, 7.505], [0.655, 1.933, 5.385], [3.642, 8.702, 6.83], [6.142, 5.999, 9.142], [2.909, 1.96, 16.415], [5.017, 6.674, 10.148], [10.051, 1.363, 9.205], [5.237, 7.76, 11.302], [0.728, 7.141, 8.021], [2.305, 1.904, 9.501], [9.621, 7.134, 5.474], [8.644, 1.46, 8.359], [10.139, 5.967, 7.778], [3.02, 0.403, 5.712], [4.149, 5.13, 12.425], [8.434, 9.927, 11.736], [7.612, 5.951, 15.18], [7.306, 0.117, 10.838], [9.243, 8.682, 11.044], [9.853, 1.985, 13.027], [0.461, 9.756, 5.279], [6.828, 5.242, 13.936], [0.999, 1.764, 8.542], [4.377, 5.344, 10.86], [2.16, 6.698, 7.369], [7.994, 5.051, 12.851], [3.884, 3.548, 12.736], [4.944, 6.432, 6.906], [1.363, 0.512, 5.888], [7.622, 2.267, 9.389], [6.126, 3.877, 14.646], [7.773, 0.113, 8.133], [3.672, 0.961, 9.72], [8.379, 9.39, 5.963], [8.815, 1.749, 14.254], [7.14, 9.61, 7.02], [4.124, 10.233, 6.769], [3.674, 7.267, 7.541], [0.249, 9.886, 16.103], [10.28, 2.947, 6.369], [9.595, 4.956, 12.562], [8.427, 7.45, 18.598], [0.009, 7.624, 11.012], [6.67, 1.66, 10.588], [9.646, 0.476, 12.264], [0.056, 8.493, 7.426], [9.87, 8.713, 5.973], [1.828, 0.313, 18.601], [1.211, 8.139, 11.976], [0.755, 7.415, 9.605], [2.786, 8.556, 14.182], [0.281, 0.778, 18.547], [7.864, 9.487, 13.226], [9.252, 5.818, 6.422], [8.962, 2.128, 6.907], [0.133, 5.219, 13.84], [5.396, 0.863, 16.899], [9.746, 4.379, 5.778], [3.961, 7.389, 9.136], [6.796, 8.162, 7.683], [7.65, 5.815, 6.828], [4.055, 0.388, 8.263], [0.745, 3.134, 7.685], [3.294, 10.398, 10.837], [5.232, 6.641, 22.19], [9.26, 3.73, 19.265], [10.348, 2.959, 17.764], [5.654, 5.34, 18.468], [5.231, 2.757, 23.664], [6.578, 10.182, 19.812], [3.482, 4.053, 23.294], [0.282, 5.193, 19.754], [1.732, 2.757, 23.666], [6.983, 9.304, 23.291], [10.482, 0.274, 21.905], [6.982, 2.803, 21.709], [3.328, 4.624, 15.396], [5.234, 8.009, 23.662], [5.232, 10.449, 23.716], [5.439, 1.452, 20.118], [3.48, 2.802, 21.709], [2.477, 5.48, 17.016], [3.482, 9.303, 23.291], [5.027, 6.618, 19.953], [6.98, 4.053, 23.294], [9.342, 10.134, 17.508], [8.108, 9.045, 18.965], [0.555, 5.3, 17.747], [3.482, 0.275, 21.902], [4.723, 9.99, 16.375], [8.73, 6.639, 22.192], [10.485, 8.054, 21.705], [1.756, 6.591, 20.074], [8.253, 1.139, 20.041], [10.482, 9.301, 23.293], [1.626, 3.733, 19.634], [3.483, 5.526, 21.905], [9.531, 3.993, 16.252], [3.317, 1.961, 14.88], [1.731, 6.639, 22.189], [8.983, 6.554, 19.843], [5.36, 5.656, 16.481], [4.91, 9.272, 19.492], [8.732, 8.008, 23.663], [8.731, 10.45, 23.721], [7.18, 2.747, 19.528], [5.493, 3.923, 19.922], [2.568, 1.252, 19.655], [10.483, 2.801, 21.712], [6.331, 9.639, 14.758], [9.626, 9.872, 14.442], [3.597, 3.035, 19.634], [3.342, 7.217, 17.618], [5.233, 1.39, 22.191], [3.483, 8.052, 21.707], [1.732, 5.199, 23.717], [5.231, 5.199, 23.718], [1.44, 7.166, 13.73], [1.732, 1.389, 22.193], [8.733, 2.758, 23.666], [1.776, 3.052, 16.813], [4.303, 2.05, 17.361], [8.728, 5.199, 23.72], [6.98, 5.525, 21.904], [7.152, 6.751, 17.843], [6.985, 8.054, 21.706], [1.731, 8.008, 23.66], [6.984, 0.277, 21.904], [1.733, 10.448, 23.719], [3.472, 7.891, 19.57], [10.481, 4.053, 23.296], [9.516, 7.774, 17.427], [8.175, 9.834, 15.813], [3.736, 4.58, 18.301], [8.734, 1.39, 22.195], [10.48, 5.525, 21.906], [9.986, 6.126, 11.5], [6.554, 0.72, 18.009], [1.464, 6.811, 15.774], [2.358, 0.541, 17.019], [9.782, 6.17, 15.925], [3.844, 9.032, 12.21], [2.076, 3.599, 13.925], [4.862, 4.689, 15.454], [7.782, 2.859, 15.878], [6.867, 3.701, 17.774], [6.155, 1.313, 15.496], [5.219, 2.007, 13.479], [6.012, 7.899, 15.317], [2.698, 8.885, 16.33], [6.514, 6.709, 16.165], [0.843, 1.924, 13.601], [8.955, 1.615, 17.174], [5.1, 10.332, 13.331], [10.081, 7.965, 14.248]]}, "structure_after_r2SCAN": {"cell_angstrom": [10.5, 10.5, 29.0], "elements": "O O O O O O Si O O O O O Si Si O O Si O O Si O O Si Si O O O Si O Si Si O O O O O Si O O O Si O O Si Si Si O Si Si Si Si Si O O Si Si O O O O O Si O O Si O O O O O O O Hf O Hf Hf O Hf Hf Hf O Hf O O O O O O O Hf Hf O Hf Hf O O O O Hf O O O Hf O O O O Hf O O O O O Hf O O O Hf Hf Hf O Hf O O O Hf Hf O O O O O O O O O O Hf Hf O O O Hf O O O O O Lu Lu Lu Be Lu O O Lu O Lu Be O O O O", "tags": "1101110100001111010000111111010101100110101000101111100111111001100000012111212122221221212121112122112121121112211121111222212211221222212111221111111111111111111", "positions_angstrom": [[6.783, 2.309, 12.032], [2.277, 9.12, 18.714], [5.738, 10.232, 6.392], [5.606, 5.657, 13.229], [2.886, 5.67, 12.99], [5.135, 1.623, 10.18], [6.43, 6.566, 7.62], [9.986, 3.288, 12.116], [1.25, 0.537, 7.505], [0.655, 1.933, 5.385], [3.642, 8.702, 6.83], [6.142, 5.999, 9.142], [3.109, 1.839, 16.428], [5.018, 6.664, 10.141], [10.054, 1.357, 9.2], [5.262, 7.743, 11.296], [0.728, 7.141, 8.021], [2.319, 1.9, 9.492], [9.621, 7.134, 5.474], [8.644, 1.46, 8.359], [10.139, 5.967, 7.778], [3.02, 0.403, 5.712], [4.289, 5.052, 12.418], [8.564, 9.887, 11.73], [7.791, 5.804, 15.185], [7.438, 0.1, 10.844], [9.34, 8.614, 11.054], [10.028, 1.895, 13.014], [0.461, 9.756, 5.279], [6.988, 5.13, 13.925], [0.999, 1.764, 8.542], [4.408, 5.321, 10.849], [2.16, 6.698, 7.369], [8.17, 4.903, 12.865], [4.036, 3.466, 12.727], [4.944, 6.432, 6.906], [1.363, 0.512, 5.888], [7.632, 2.269, 9.381], [6.267, 3.781, 14.658], [7.773, 0.113, 8.133], [3.693, 0.962, 9.724], [8.379, 9.39, 5.963], [8.97, 1.698, 14.223], [7.14, 9.61, 7.02], [4.124, 10.233, 6.769], [3.674, 7.267, 7.541], [0.414, 9.808, 16.089], [10.28, 2.947, 6.369], [9.765, 4.854, 12.562], [8.641, 7.334, 18.593], [0.107, 7.566, 11.03], [6.729, 1.619, 10.59], [9.808, 0.4, 12.244], [0.056, 8.493, 7.426], [9.87, 8.713, 5.973], [2.026, 0.194, 18.606], [1.316, 8.074, 11.991], [0.805, 7.387, 9.602], [2.888, 8.498, 14.184], [0.482, 0.665, 18.532], [8.016, 9.436, 13.222], [9.252, 5.818, 6.422], [8.962, 2.128, 6.907], [0.298, 5.108, 13.842], [5.61, 0.737, 16.913], [9.746, 4.379, 5.778], [3.961, 7.389, 9.136], [6.796, 8.162, 7.683], [7.65, 5.815, 6.828], [4.055, 0.388, 8.263], [0.745, 3.134, 7.685], [3.31, 10.413, 10.856], [5.459, 6.514, 22.199], [9.471, 3.604, 19.278], [10.553, 2.834, 17.776], [5.866, 5.214, 18.47], [5.458, 2.63, 23.672], [6.791, 10.045, 19.836], [3.708, 3.926, 23.302], [0.497, 5.073, 19.764], [1.959, 2.631, 23.674], [7.21, 9.177, 23.3], [10.709, 0.148, 21.914], [7.208, 2.677, 21.718], [3.511, 4.499, 15.412], [5.461, 7.882, 23.67], [5.458, 10.323, 23.724], [5.658, 1.322, 20.134], [3.707, 2.676, 21.717], [2.683, 5.368, 17.031], [3.709, 9.177, 23.3], [5.238, 6.49, 19.956], [7.206, 3.926, 23.302], [9.504, 10.05, 17.505], [8.309, 8.921, 18.96], [0.766, 5.184, 17.766], [3.709, 0.149, 21.91], [4.927, 9.865, 16.392], [8.957, 6.513, 22.2], [10.712, 7.927, 21.714], [1.985, 6.463, 20.091], [8.474, 1.007, 20.044], [10.709, 9.174, 23.301], [1.84, 3.61, 19.643], [3.71, 5.399, 21.913], [9.761, 3.88, 16.251], [3.481, 1.858, 14.884], [1.958, 6.513, 22.198], [9.195, 6.443, 19.843], [5.543, 5.555, 16.49], [5.115, 9.154, 19.527], [8.959, 7.882, 23.671], [8.958, 10.323, 23.729], [7.4, 2.617, 19.531], [5.712, 3.798, 19.928], [2.78, 1.131, 19.654], [10.71, 2.674, 21.72], [6.509, 9.53, 14.756], [9.807, 9.759, 14.436], [3.815, 2.916, 19.642], [3.538, 7.11, 17.623], [5.46, 1.263, 22.199], [3.71, 7.926, 21.715], [1.958, 5.072, 23.725], [5.458, 5.073, 23.727], [1.586, 7.071, 13.728], [1.959, 1.263, 22.202], [8.96, 2.632, 23.675], [1.983, 2.925, 16.845], [4.506, 1.921, 17.367], [8.955, 5.072, 23.728], [7.207, 5.399, 21.912], [7.367, 6.632, 17.836], [7.212, 7.927, 21.714], [1.958, 7.881, 23.669], [7.211, 0.151, 21.912], [1.96, 10.322, 23.727], [3.687, 7.763, 19.578], [10.708, 3.927, 23.304], [9.731, 7.655, 17.427], [8.355, 9.742, 15.802], [3.95, 4.456, 18.303], [8.961, 1.264, 22.203], [10.706, 5.399, 21.914], [10.12, 6.057, 11.525], [6.764, 0.579, 18.027], [1.66, 6.68, 15.76], [2.558, 0.415, 17.023], [9.981, 6.051, 15.936], [3.9, 9.04, 12.224], [2.232, 3.506, 13.928], [5.036, 4.574, 15.479], [7.987, 2.802, 15.871], [7.082, 3.588, 17.78], [6.358, 1.208, 15.517], [5.365, 1.922, 13.517], [6.225, 7.776, 15.292], [2.888, 8.763, 16.336], [6.704, 6.592, 16.166], [1.008, 1.806, 13.619], [9.126, 1.526, 17.178], [5.246, 10.248, 13.352], [10.224, 7.843, 14.277]]}, "run_times": ["melt and quench of 2 cells with the learned potential PET-MAD, 64 runs (163 atoms): 2,660 to 5,688 s each on 4 vCPUs (AMD EPYC, Intel Xeon).", "r²SCAN relaxation, 128 runs (163 atoms): 134 to 571 s each on 16 vCPUs (AMD EPYC, Intel Xeon).", "HSE06 single point, 4 runs (163 atoms): 427 to 854 s each on 16 vCPUs (AMD EPYC, Intel Xeon)."]}